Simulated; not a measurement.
{"formula": "CrGeON", "space_group": "Pmc2_1", "property": "Bader charges", "method": {"name": "r²SCAN, with Bader's analysis of the density", "program": "our DFT code", "known_error": "In our tests on over 100 crystals, our DFT code's and VASP's mean charges of an element differed by 0.01 e in the median, and by about 0.3 e at most, in perchlorates, where our DFT code's match a calculation with all the electrons."}, "notes": ["A Bader charge is not an oxidation state: in a salt it's usually smaller, and in an alloy it also counts how the atoms share the space.", "Our own script averages the atoms' charges, and gives any maximum of the density on a bond between two like atoms of a non-metal or metalloid to those atoms.", "The remaining notes are on the crystal's structure and ground state.", "r²SCAN can choose the wrong magnetic order, or give one to a crystal that really has none."], "caution": "The crystal's structure or ground state is in some doubt; see the notes after the results.", "values": {"mean_charges_e": {"Cr": 0.68, "Ge": 2.29, "O": -1.31, "N": -1.67}, "mean_basin_volumes_Å3": {"Cr": 17.2, "Ge": 8.2, "O": 15.1, "N": 13.8}}, "structure": {"cell": {"a": 3.028, "b": 7.076, "c": 5.067}, "sites": [["Cr", "2a", 0, 0.0302, 0], ["Ge", "2b", 0.5, 0.3608, 0.3675], ["O", "2b", 0.5, 0.416, 0.7098], ["N", "2a", 0, 0.2245, 0.2941]], "relaxed_in": "r²SCAN", "starting_structure": "a calculated one from the Open Quantum Materials Database"}, "ground_state": {"method": "r²SCAN", "program": "our DFT code", "energy_above_hull_meV_per_atom": 569, "magnetic_order": "antiferromagnetic"}, "notes_on_the_results": {"notes": ["The remaining notes are on the crystal's structure and ground state.", "The crystal's relaxation moved far from the starting structure.", "Without a U, the gap in r²SCAN of a compound with moments on an open d shell can be several times too narrow."]}, "run_times": {"this_property": ["Our DFT code, r²SCAN single point with Bader charges (16 atoms, 180 k-points, spin-polarised): 39 s on 16 vCPUs (AMD EPYC)."]}}